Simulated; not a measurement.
{"material": "amorphous SiO₂/largely crystalline HfO₂ with an oxide layer of Be", "family": "dipole layers between amorphous silica and largely crystalline hafnia", "design": {"dopant": "Be", "codopant": null, "share": 50}, "added_cations_1e14_per_cm2": {"Be": 7.26}, "method": "Learned potentials made this structure. NEP89 quenched the two films, and PET-MAD relaxed them, and then, with every mass set to 25 u, melted the middle of the stack at 5000 K, held it at 3200 K for 4.5 ps, cooled it to 1400 K in 9 ps and then to 100 K, and relaxed it. r²SCAN at 500 eV (PAW, Γ point, dipole correction) then relaxed it for up to 12 steps, towards 0.12 eV/Å. Atoms tagged 0 stayed where the potentials put them, and those tagged 2 moved as one body. The undoped stacks' and crystalline oxides' values were calculated beforehand in the DFT code, with the same PAW files. A threshold shift is the vacuum step of a blank, which is the same stack with a layer of HfO₂, less this stack's.", "check_against_measurements": "This method missed its check: for six elements, differences between mean shifts were 0.32 V off, where 0.25 was allowed and predicting no change gives 0.44. That supports a large change's direction, and not its size. The other quantities are unchecked. No measured shift was compared for Be.", "limits": "There is no silicon channel, gate metal or fixed charge, and the layer was put at the interface by hand. The potentials have no explicit long-range electrostatics. PET-MAD's energies favour large dipoles more than r²SCAN's do, so it probably exaggerates differences between layers. The slab's free faces can set its gap. The melt's height is fixed by an assumed volume for each oxide, which the added thickness mostly repeats.", "note": "This is one small glass. Its step scatters from glass to glass by 0.6 to 1.2 V, depending on the layer, so only the mean of many is a prediction. A state's shares are as the DFT code divides it among the atoms, and another division would give other shares.", "zero_of_the_shifts": "The blank only adds HfO₂ to HfO₂, which should shift nothing, yet its vacuum step lies 0.26 ± 0.05 V from that of the stack with no layer, for an unknown cause. So the zero of these shifts is unsure by about that much, and those from the blank were mostly more negative than the measured ones.", "threshold_shift_of_all_cells_V": {"mean": 0.151, "standard_error": 0.078, "cells": 127, "mean_from_the_stack_with_no_layer": 0.411}, "r2SCAN": {"vacuum_step_hafnia_less_silica_eV": -1.774, "slab_gap_eV": 4.26, "highest_filled_state_shares": {"O": 0.94, "Si": 0.01, "Hf": 0.02, "Be": 0.02}, "lowest_empty_state_shares": {"O": 0.4, "Si": 0.0, "Hf": 0.6, "Be": 0.0}, "threshold_shift_V": 0.189, "largest_force_left_eV_per_angstrom": 0.099, "dopants": {"Be": {"effective_coordination_number": 2.98, "oxygen_bond_angstrom": 1.563, "share_of_its_oxygens_on_Si": 0.27, "share_of_its_oxygens_on_Hf": 0.91}}, "Si_O_Si_bridges": 42, "oxygens_on_one_Si": 12, "O_O_bonds": 0}, "structure_from_the_learned_potentials": {"cell_angstrom": [10.5, 10.5, 28.0], "elements": "O O Si O O O O Si O O O Si O O O Si O Si Si O O O O O O O Si O Si Si O O O Si O O Si O Si O Si O O O O Si O O Si O Si O O O O Si O O Si O O Si Si O O Si Si O Si Si O O O Hf O Hf O Hf Hf Hf Hf Hf O O O O O Hf O O O O O O O Hf O Hf O Hf O Hf O O Hf O Hf O Hf O O O Hf O O O O Hf O O O O O Hf O Hf Hf O O O Hf O Hf O O O O Hf O Hf O O O O Be O Be Be Be O Be O O Be Be Be O O O O", "tags": "0111011001111001111101001101100101010000011001100000110001111011000011011112221212222212111212112221222111221211112221221212112112111111222221211111111111111111", "positions_angstrom": [[8.967, 6.445, 8.51], [8.185, 1.964, 13.06], [1.366, 3.556, 12.026], [5.062, 6.644, 10.142], [9.405, 0.626, 8.396], [0.759, 5.036, 12.215], [9.216, 5.033, 10.707], [9.169, 3.607, 6.641], [5.308, 5.463, 5.682], [4.788, 4.988, 14.035], [9.405, 6.921, 12.751], [0.762, 9.918, 13.888], [5.481, 9.133, 10.464], [7.286, 8.563, 8.273], [1.901, 3.538, 7.923], [9.563, 1.397, 12.568], [7.328, 0.295, 9.562], [2.045, 4.335, 9.289], [8.908, 0.022, 9.772], [2.689, 9.697, 10.081], [4.008, 9.13, 7.762], [3.61, 4.724, 9.474], [6.119, 5.39, 8.114], [0.86, 5.498, 9.183], [1.895, 0.236, 14.784], [7.851, 9.149, 14.842], [3.455, 10.267, 8.758], [9.173, 4.506, 13.535], [2.771, 9.513, 11.692], [6.698, 5.622, 6.563], [3.082, 10.198, 5.6], [9.49, 0.701, 11.106], [2.336, 0.606, 7.934], [5.858, 0.172, 10.165], [7.866, 4.524, 6.216], [3.653, 0.244, 12.348], [9.377, 0.523, 6.769], [7.292, 7.122, 6.207], [1.704, 3.716, 6.32], [3.676, 7.601, 5.467], [1.979, 0.696, 6.339], [1.29, 9.7, 12.395], [3.734, 8.86, 14.724], [3.804, 6.419, 7.647], [4.608, 0.813, 9.28], [4.037, 3.58, 13.734], [6.051, 0.911, 11.557], [8.884, 2.026, 6.316], [8.414, 7.812, 9.184], [9.402, 3.874, 8.226], [4.685, 5.792, 8.838], [0.396, 0.261, 6.191], [1.618, 3.301, 10.454], [2.776, 3.648, 12.754], [2.661, 4.949, 5.757], [9.754, 5.168, 9.131], [0.123, 4.007, 5.958], [0.377, 2.387, 12.581], [8.253, 4.581, 14.847], [3.202, 8.029, 12.086], [7.53, 7.429, 10.521], [7.172, 8.71, 6.639], [9.7, 5.42, 12.237], [5.042, 2.553, 13.048], [8.358, 9.813, 6.27], [4.127, 9.036, 6.146], [3.829, 6.07, 6.064], [2.122, 2.226, 5.763], [5.988, 7.676, 11.004], [5.044, 0.965, 12.79], [5.762, 9.239, 5.973], [9.423, 8.958, 9.702], [5.315, 7.091, 15.298], [0.347, 8.367, 17.176], [0.28, 4.566, 18.764], [3.859, 9.426, 20.998], [0.358, 5.544, 22.478], [2.106, 1.589, 22.102], [3.913, 7.031, 13.652], [7.355, 4.182, 21.008], [5.518, 5.862, 18.408], [2.108, 6.841, 22.106], [9.098, 5.592, 20.527], [7.36, 7.989, 22.533], [9.095, 0.341, 20.515], [0.357, 7.987, 22.529], [3.94, 9.682, 18.902], [0.357, 4.178, 21.004], [7.463, 1.683, 18.472], [7.1, 3.446, 14.894], [9.464, 9.936, 16.765], [5.61, 8.311, 20.718], [7.505, 6.015, 14.82], [2.106, 5.591, 20.523], [0.169, 7.045, 18.701], [7.181, 3.084, 17.023], [7.355, 2.736, 22.531], [7.357, 9.427, 20.999], [9.104, 3.065, 20.715], [5.778, 9.045, 15.074], [9.106, 8.311, 20.715], [0.356, 9.426, 21.0], [7.352, 0.294, 22.473], [0.278, 1.649, 18.514], [8.965, 7.541, 14.58], [0.406, 9.64, 18.864], [9.103, 1.591, 22.101], [5.606, 3.065, 20.717], [2.009, 0.619, 18.443], [5.609, 5.593, 20.525], [3.804, 1.711, 18.745], [7.37, 9.67, 18.908], [9.162, 5.695, 18.227], [5.462, 2.007, 16.92], [3.859, 0.292, 22.472], [2.109, 3.062, 20.712], [0.358, 2.735, 22.524], [9.192, 0.553, 18.452], [5.604, 0.342, 20.513], [3.858, 7.986, 22.529], [7.382, 4.467, 18.723], [2.108, 8.312, 20.714], [7.084, 7.083, 18.117], [5.609, 6.84, 22.111], [5.826, 9.454, 17.024], [3.753, 3.139, 17.2], [5.605, 1.587, 22.102], [0.322, 8.617, 14.79], [3.84, 4.474, 18.855], [0.349, 0.294, 22.471], [5.572, 0.571, 18.427], [9.417, 7.01, 16.484], [1.967, 5.758, 18.386], [2.345, 9.396, 17.057], [2.359, 6.145, 14.327], [2.42, 4.643, 16.732], [7.354, 5.545, 22.489], [9.106, 6.842, 22.111], [3.854, 2.734, 22.531], [3.857, 4.178, 21.006], [2.104, 0.339, 20.519], [5.803, 7.543, 12.606], [3.857, 5.544, 22.48], [1.687, 6.928, 16.73], [2.416, 1.642, 15.308], [3.869, 7.074, 18.263], [8.624, 10.464, 15.543], [6.857, 8.585, 17.97], [2.705, 9.574, 15.537], [2.272, 1.758, 16.799], [7.574, 2.015, 14.425], [9.899, 0.292, 13.79], [3.456, 2.787, 15.046], [3.494, 8.551, 17.962], [2.129, 5.83, 15.739], [5.786, 5.609, 15.203], [8.817, 4.388, 16.422], [5.594, 4.689, 16.72], [5.652, 0.284, 14.12], [8.004, 1.36, 15.788]]}, "structure_after_r2SCAN": {"cell_angstrom": [10.5, 10.5, 28.0], "elements": "O O Si O O O O Si O O O Si O O O Si O Si Si O O O O O O O Si O Si Si O O O Si O O Si O Si O Si O O O O Si O O Si O Si O O O O Si O O Si O O Si Si O O Si Si O Si Si O O O Hf O Hf O Hf Hf Hf Hf Hf O O O O O Hf O O O O O O O Hf O Hf O Hf O Hf O O Hf O Hf O Hf O O O Hf O O O O Hf O O O O O Hf O Hf Hf O O O Hf O Hf O O O O Hf O Hf O O O O Be O Be Be Be O Be O O Be Be Be O O O O", "tags": "0111011001111001111101001101100101010000011001100000110001111011000011011112221212222212111212112221222111221211112221221212112112111111222221211111111111111111", "positions_angstrom": [[8.967, 6.445, 8.51], [8.186, 2.014, 12.952], [1.352, 3.539, 11.956], [5.076, 6.588, 10.188], [9.405, 0.626, 8.396], [0.764, 5.026, 12.136], [9.188, 4.999, 10.68], [9.169, 3.607, 6.641], [5.308, 5.463, 5.682], [4.79, 4.951, 13.86], [9.434, 6.936, 12.642], [0.726, 9.912, 13.775], [5.432, 9.082, 10.314], [7.286, 8.563, 8.273], [1.901, 3.538, 7.923], [9.564, 1.417, 12.508], [7.325, 0.3, 9.542], [2.038, 4.336, 9.279], [8.902, 0.014, 9.754], [2.643, 9.665, 10.02], [4.008, 9.13, 7.762], [3.597, 4.73, 9.477], [6.119, 5.39, 8.114], [0.86, 5.498, 9.183], [1.882, 0.226, 14.629], [7.823, 9.153, 14.65], [3.455, 10.267, 8.758], [9.197, 4.541, 13.485], [2.716, 9.468, 11.614], [6.698, 5.622, 6.563], [3.082, 10.198, 5.6], [9.508, 0.707, 11.067], [2.336, 0.606, 7.934], [5.856, 0.125, 10.128], [7.866, 4.524, 6.216], [3.599, 0.204, 12.254], [9.377, 0.523, 6.769], [7.292, 7.122, 6.207], [1.704, 3.716, 6.32], [3.676, 7.601, 5.467], [1.979, 0.696, 6.339], [1.225, 9.677, 12.283], [3.669, 8.792, 14.55], [3.804, 6.419, 7.647], [4.608, 0.813, 9.28], [4.055, 3.536, 13.57], [6.09, 0.683, 11.603], [8.884, 2.026, 6.316], [8.414, 7.812, 9.184], [9.402, 3.874, 8.226], [4.685, 5.792, 8.838], [0.396, 0.261, 6.191], [1.576, 3.259, 10.393], [2.784, 3.646, 12.623], [2.661, 4.949, 5.757], [9.754, 5.168, 9.131], [0.123, 4.007, 5.958], [0.394, 2.376, 12.572], [8.208, 4.621, 14.739], [3.134, 7.97, 11.969], [7.523, 7.446, 10.528], [7.172, 8.71, 6.639], [9.714, 5.423, 12.172], [5.03, 2.505, 12.844], [8.358, 9.813, 6.27], [4.127, 9.036, 6.146], [3.829, 6.07, 6.064], [2.122, 2.226, 5.763], [5.976, 7.699, 10.977], [4.989, 0.898, 12.732], [5.762, 9.239, 5.973], [9.421, 8.954, 9.706], [5.187, 7.016, 15.215], [0.328, 8.356, 17.015], [0.242, 4.551, 18.581], [3.822, 9.434, 20.799], [0.321, 5.553, 22.279], [2.069, 1.597, 21.903], [3.827, 6.958, 13.529], [7.318, 4.19, 20.809], [5.471, 5.871, 18.214], [2.071, 6.85, 21.907], [9.06, 5.6, 20.328], [7.322, 7.998, 22.334], [9.058, 0.349, 20.316], [0.32, 7.996, 22.33], [3.923, 9.664, 18.705], [0.32, 4.187, 20.805], [7.431, 1.681, 18.316], [7.066, 3.471, 14.756], [9.45, 9.916, 16.566], [5.573, 8.32, 20.518], [7.452, 6.049, 14.681], [2.069, 5.599, 20.324], [0.154, 7.038, 18.543], [7.144, 3.081, 16.888], [7.318, 2.745, 22.332], [7.32, 9.436, 20.8], [9.067, 3.074, 20.516], [5.751, 8.942, 14.818], [9.069, 8.32, 20.515], [0.319, 9.435, 20.801], [7.314, 0.303, 22.274], [0.235, 1.644, 18.338], [8.948, 7.553, 14.449], [0.374, 9.641, 18.675], [9.066, 1.599, 21.902], [5.568, 3.073, 20.518], [1.964, 0.619, 18.248], [5.571, 5.602, 20.326], [3.762, 1.689, 18.548], [7.33, 9.658, 18.699], [9.136, 5.699, 18.067], [5.446, 1.994, 16.758], [3.822, 0.3, 22.272], [2.072, 3.07, 20.513], [0.32, 2.743, 22.325], [9.153, 0.554, 18.239], [5.567, 0.35, 20.314], [3.82, 7.994, 22.33], [7.329, 4.474, 18.56], [2.07, 8.32, 20.515], [7.029, 7.088, 17.931], [5.572, 6.849, 21.912], [5.804, 9.416, 16.789], [3.725, 3.115, 17.025], [5.568, 1.596, 21.902], [0.314, 8.601, 14.663], [3.809, 4.464, 18.67], [0.312, 0.302, 22.272], [5.548, 0.532, 18.213], [9.377, 7.012, 16.345], [1.936, 5.736, 18.198], [2.325, 9.381, 16.877], [2.281, 6.069, 14.164], [2.38, 4.61, 16.554], [7.317, 5.553, 22.29], [9.069, 6.85, 21.911], [3.817, 2.742, 22.332], [3.82, 4.186, 20.806], [2.067, 0.347, 20.32], [5.783, 7.727, 12.608], [3.82, 5.552, 22.281], [1.65, 6.905, 16.548], [2.392, 1.638, 15.134], [3.812, 7.068, 18.1], [8.634, 10.477, 15.333], [6.818, 8.587, 17.737], [2.683, 9.548, 15.362], [2.206, 1.772, 16.614], [7.599, 2.065, 14.316], [9.856, 0.292, 13.733], [3.482, 2.74, 14.88], [3.477, 8.543, 17.762], [2.073, 5.787, 15.583], [5.707, 5.57, 15.082], [8.774, 4.409, 16.294], [5.543, 4.658, 16.551], [5.494, 0.286, 14.13], [8.028, 1.381, 15.651]]}, "run_times": ["melt and quench of 2 cells with the learned potential PET-MAD, 64 runs (160 atoms): 2,552 to 5,423 s each on 4 vCPUs (AMD EPYC, Intel Xeon).", "r²SCAN relaxation, 127 runs (160 atoms): 100 to 763 s each on 16 vCPUs (AMD EPYC, Intel Xeon).", "HSE06 single point, 4 runs (160 atoms): 381 to 795 s each on 16 vCPUs (AMD EPYC, Intel Xeon)."]}